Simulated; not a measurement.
{"formula": "Ag3Sn2Si3P6", "space_group": "I-43m", "property": "point defect", "of": {"defect": "Si vacancy"}, "method": {"name": "r²SCAN supercell at one k-point, searched from several starting structures in PBEsol, corrected for its size, and set against HSE06's band edges", "program": "VASP 6.6.1, with our DFT code for the band edges and the permittivity, and pydefect 0.10.1 for the correction", "known_error": "This sort of defect wasn't checked systematically, but donors' levels deeper than 0.1 eV were 0.4 eV from measured ones on average, and anion vacancies' 0.6 eV; formation energies were 0.5 eV off for Schottky and Frenkel pairs, nearly all in halides, and a like calculation of neutral oxygen vacancies was 0.8 eV off."}, "notes": ["Charges from +2 to −4 were calculated, in a supercell of 56 atoms whose images lie 10.4 Å apart. There, at one mean-value k-point, away from Γ, VASP relaxed 23 defect structures with PBEsol, and then, with r²SCAN, the best at each charge that the defect held. A relaxation stops, often at its first step in the second functional, once it is predicted to gain under 4 meV more in the first or 8 meV in the second, and that gain is counted. One that runs out of steps may have up to 50 meV left. The size correction (after Kumagai and Oba) uses a static permittivity of 19.6, from our DFT code's perturbation theory with r²SCAN. That functional gives this crystal a direct gap of only 0.40 eV, so the permittivity is a rough one, from a coarse k-mesh that avoids the points of high symmetry."], "caution": "Some of these results are doubtful; see the notes after them.", "structure": {"cell": {"a": 10.407}, "sites": [["Ag", "12e", 0.1966, 0, 0], ["Sn", "8c", 0.2053, 0.2053, 0.2053], ["Si", "12d", 0.25, 0.5, 0], ["P", "24g", 0.1257, 0.1257, 0.6266]], "relaxed_in": "r²SCAN", "starting_structure": "a measured one from the Crystallography Open Database"}, "values": {"host_band_gap_eV": 0.51, "stable_charges": null, "transition_levels": [{"charges": "-2/-4", "above_valence_band_eV": null, "below_conduction_band_eV": null}], "formation_energy_with_fermi_level_at_valence_band_top_eV": {"-2": null, "-4": 2.61}, "formation_energy_with_fermi_level_in_mid_gap_eV": null, "growth_for_these_energies": {"favours_the_defect": "most", "chemical_potentials_from_elements_at_0_K_eV": {"Si": -0.5}, "in_equilibrium_with": ["elemental Ag", "elemental Sn", "solid Ag₃SnP₇ from the Materials Project"]}, "opposite_growth": {"chemical_potentials_from_elements_at_0_K_eV": {"Si": 0.0}, "in_equilibrium_with": ["elemental Si"], "adds_to_formation_energy_eV": 0.5}}, "ground_state": {"method": "r²SCAN", "program": "our DFT code", "energy_above_hull_meV_per_atom": 0, "magnetic_order": "none"}, "notes_on_the_results": {"notes": ["Aligned by the mean electrostatic potential, HSE06's valence-band top lies 0.08 eV below r²SCAN's, and its conduction-band bottom 0.06 eV above r²SCAN's, whose gap is 0.36 eV with the supercell's settings. These values leave out spin–orbit coupling, which hardly changes the ground state's gap. Unless it is said below, a deep level stays put while those edges move, so its depth changes by that edge's shift.", "The level (−2/−4) isn't given: a further hole may well be held like the one before it, but this method can't show how deeply.", "At a charge of 0, one P atom nearby moves 2.2 Å, into the empty site, and then has 3 P at 2.22 Å. At a charge of −4, its 4 nearest P (at first 2.26 Å away) move about 0.15 Å inwards.", "These further numbers aren't settled. By r²SCAN's own states, at 0, −1, −2 and −4, (0/−4) lies 0.24 eV below the conduction-band bottom. With a calculated band mass of 0.67 free-electron masses, a hydrogen-like model would bind the hole at a charge of −3 by roughly 0.38 eV, though it doesn't hold for so tight an orbit.", "Two or more of the vacancy's holes can bond the anions around it in many ways, and the search began from few of those. In our tests on cations' vacancies a wider one lowered some states by over 1 eV, and changed the stable charges of 25 of 38, mostly by adding a positive one low in the gap. So at the charges that hold that many holes the energy may be too high, and a stable charge or a level may be missing or wrong. A charge of −3 may be stable too, since there is only a bound on its energy. Whether a charge more positive than −2 is stable isn't known, since that turns on an energy that this method can't give.", "These numbers aren't settled, and are only for information. The charges that came out stable are 0 and −4. With the Fermi level at the valence-band top, the formation energy came out at 1.55 eV at a charge of 0, 2.01 eV at −1 and 2.15 eV or less at −2. A bound isn't a run's energy, but that of the next charge with a weakly bound carrier added. Counted from the valence-band top, the runs put the level (0/−4) at 0.27 eV. In mid-gap the formation energy came out at 1.55 eV.", "The size correction reaches 2.2 eV, so the energy at a charge of −4 is less sure. At a charge of 0 it has in effect become P on Si's site beside a vacancy of P. No barrier to that change was calculated, so a plain vacancy may persist, with other levels. Only the nearest neighbours are listed, so longer bonds may be left out.", "The remaining notes are on the crystal's structure and ground state.", "In r²SCAN, a gap as narrow as this crystal's is often half the real one, or less."]}, "run_times": {"this_property": ["Our DFT code, r²SCAN single point (28 atoms, 3×3×3 k-mesh): 10 s on 4 vCPUs (Intel Xeon 6975P-C).", "Our DFT code, HSE06 single point with band energies (28 atoms, 3×3×3 k-mesh, bands at 2 k-points): 2.4 min on 16 vCPUs (AMD EPYC).", "Our DFT code, r²SCAN single point with band energies (28 atoms, 32 k-points, bands at 4 k-points): 20 s on 4 vCPUs (AMD EPYC 9R45).", "Our DFT code, r²SCAN DFPT permittivity and Born charges with their ground state (28 atoms, 3×3×3 k-mesh): 5.4 min on 16 vCPUs (AMD EPYC).", "Our DFT code, r²SCAN DFPT Γ-point phonons with their ground state (28 atoms, 3×3×3 k-mesh): 3.0 min on one H100 GPU.", "pydefect, finite-size charge corrections, 22 runs: 2 to 3 s each on 4 vCPUs, summing to 50 s.", "Its runs, timed or not, include those on the perfect crystal, and any on an element, but not those behind its hull of competing phases."]}}